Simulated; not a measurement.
{"formula": "Y3GaO", "space_group": "Cmcm", "property": "surface energy and work function", "of": {"face": "(0 0 1)", "terminations": ["Y, with O at 0.47 Å beneath it as cut", "YGa, with Y at 1.88 Å beneath it as cut"]}, "method": {"name": "r²SCAN on a slab", "program": "dft", "known_error": "In our r²SCAN tests on four faces of Fe and Ni, work functions were 0.25 to 1.0 eV too low, and Fe's mean surface energy matched measurement; other magnets' are untested."}, "notes": ["The slab was started in the crystal's magnetic order, and no other was tried at the face.", "The surface stress is rough: in our test on one face of a metal, it went from 0.8 to 1.9 N/m with the mesh and the thickness.", "The cut breaks 17.8 Y–Y (3.44 to 3.49 Å), 13.4 Y–Ga (3.04 to 3.17 Å) and 4.5 Y–O (2.44 Å) bonds per nm², for the two new faces together.", "The slab's two sides differ, so its energy and stress are their means, and any pair of numbers is in the order of the terminations.", "The slab is bare and stoichiometric. A learned potential (PET-OMat) chose its cut and starting positions, from which r²SCAN relaxed it, with its middle held. A reconstruction may have been missed, and no other thickness was tried."], "caution": "The crystal's structure or ground state is in some doubt; see the notes after the results.", "structure": {"cell": {"a": 3.669, "b": 12.217, "c": 9.404}, "sites": [["Y", "4c", 0, 0.0533, 0.25], ["Y", "8f", 0, 0.3714, 0.0498], ["Ga", "4c", 0, 0.7472, 0.25], ["O", "4a", 0, 0, 0]], "relaxed_in": "r²SCAN", "starting_structure": "a calculated one from the Alexandria database", "slab": {"atoms": 40, "thickness_A": 18.8, "surface_cell": {"a": 3.67, "b": 12.22, "gamma": 90.0}}}, "values": {"mean_surface_energy_J_per_m2": 1.29, "work_function_eV": [2.95, 3.34], "mean_tensile_surface_stress_averaged_over_directions_N_per_m": 1.6, "outer_atoms_move_out_from_slab_middle_A": [{"Y": -0.09}, {"Y": 0.0, "Ga": -0.13}]}, "ground_state": {"method": "r²SCAN", "program": "dft", "energy_above_hull_meV_per_atom": 36, "magnetic_order": "antiferromagnetic"}, "notes_on_the_results": {"notes": ["Another cut of this face gives 1.14 J/m².", "The remaining notes are on the crystal's structure and ground state.", "Only some starts reach its moments, and DFT often gives such a metal moments that the real one lacks, so this one's may not be real."]}, "run_times": {"this_property": ["The learned potential PET-OMat, first guess at the structure, which DFT may not use (20 atoms): 9 s on 4 vCPUs (AMD EPYC).", "The learned potential PET-OMat, screening and relaxations of candidate slabs, 4 runs: from 44 s (at most 96 atoms, 1 face) to 2.3 min (at most 96 atoms, 12 faces) on 16 vCPUs (Intel Xeon), summing to 4.9 min.", "r²SCAN relaxation in a fixed cell, 4 runs (spin-polarised, cell with vacuum): from 2.0 min (40 atoms, 20 k-points, 5 steps) to 11 min (80 atoms, 15 k-points, 6 steps) on 16 vCPUs, summing to 21 min.", "r²SCAN single point, 8 runs (spin-polarised): from 63 s (20 atoms, 525 k-points) to 15 min (80 atoms, 40 k-points, cell with vacuum) on 16 vCPUs, summing to 32 min.", "Together these used 15 vCPU-hours.", "These runs were for 4 cuts of its faces together."]}}